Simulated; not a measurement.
{"formula": "TlMgAsO4·6H2O", "space_group": "Pmn2_1", "property": "electronic permittivity and Born charges", "method": {"name": "HSE06 perturbation theory, with the ions held, on the structure from r²SCAN+rVV10", "program": "dft", "known_error": "In our tests of HSE06 on 19 crystals without moments, the electronic permittivity was typically 2% from the measured one, and at worst 35% too low, but no tested crystal was molecular or hydrogen-bonded."}, "notes": ["The indices and the reflectance, at normal incidence, hold well below the gap and above the vibrations, and the polarisability is by Clausius and Mossotti's relation. A single permittivity is a mean over directions, and the single index and the reflectance follow from the mean electronic permittivity. The principal indices are listed lowest first, and the birefringence is their spread.", "Tensors have x along a and y in the plane of a and b, and a Born tensor is that of the atom at its site's listed position, with a row for each direction of the field. An element's sites are numbered in the structure's order.", "The structure's stability wasn't tested in HSE06.", "The values leave out spin–orbit coupling.", "The remaining notes are on the crystal's structure and ground state.", "The gap in r²SCAN+rVV10 is typically 20 to 30% too narrow, by our tests.", "With spin–orbit coupling a gap in r²SCAN+rVV10 is usually too narrow, so it needn't be nearer the real one than the gap without."], "structure": {"cell": {"a": 6.921, "b": 6.157, "c": 11.236}, "sites": [["Tl", "2a", 0, 0.1324, -0.0014], ["Mg", "2a", 0, 0.1169, 0.6564], ["H", "2a", 0, 0.6674, 0.6252], ["H", "2a", 0, 0.7771, 0.4967], ["H", "4b", 0.1148, 0.4952, 0.7736], ["H", "4b", 0.1774, 0.6901, 0.0835], ["H", "4b", 0.1799, 0.8934, 0.3052], ["H", "4b", 0.204, 0.2812, 0.465], ["H", "4b", 0.2417, 0.8669, 0.7891], ["As", "2a", 0, 0.5115, 0.2854], ["O", "2a", 0, 0.4312, 0.7324], ["O", "2a", 0, 0.5431, 0.1366], ["O", "2a", 0, 0.7589, 0.3524], ["O", "2a", 0, 0.8068, 0.5839], ["O", "4b", 0.2013, 0.3791, 0.33], ["O", "4b", 0.2042, 0.0216, 0.7792], ["O", "4b", 0.2234, 0.2149, 0.5449]], "relaxed_in": "r²SCAN+rVV10", "starting_structure": "a calculated one from the Materials Project"}, "values": {"electronic_permittivity": 2.54, "refractive_index": 1.59, "principal_refractive_indices": [1.588, 1.595, 1.596], "birefringence": 0.009, "reflectance_below_the_gap": 0.052, "electronic_polarisability_Å3_per_formula_unit": 19.4, "electronic_permittivity_tensor": [[2.52, 0, 0], [0, 2.55, 0], [0, 0, 2.55]], "born_charges_e": [{"site": "Tl", "mean": 1.6, "tensor": [[1.53, 0, 0], [0, 1.62, 0.21], [0, 0.27, 1.64]]}, {"site": "Mg", "mean": 2.09, "tensor": [[2.16, 0, 0], [0, 1.99, 0.06], [0, 0.05, 2.11]]}, {"site": "H1", "mean": 0.57, "tensor": [[0.41, 0, 0], [0, 0.69, -0.36], [0, -0.39, 0.61]]}, {"site": "H2", "mean": 0.73, "tensor": [[0.4, 0, 0], [0, 0.26, 0.33], [0, 0.13, 1.53]]}, {"site": "H3", "mean": 0.72, "tensor": [[1.27, 0.49, 0.45], [0.37, 0.47, 0.07], [0.32, 0.08, 0.42]]}, {"site": "H4", "mean": 0.71, "tensor": [[0.85, 0.4, -0.36], [0.48, 0.68, -0.37], [-0.52, -0.44, 0.6]]}, {"site": "H5", "mean": 0.72, "tensor": [[1.01, 0.59, -0.22], [0.73, 0.78, -0.26], [-0.1, -0.12, 0.38]]}, {"site": "H6", "mean": 0.71, "tensor": [[0.31, -0.16, 0.33], [-0.09, 0.49, -0.49], [0.15, -0.4, 1.33]]}, {"site": "H7", "mean": 0.72, "tensor": [[0.35, -0.43, 0.08], [-0.29, 1.44, -0.2], [0.01, -0.07, 0.36]]}, {"site": "As", "mean": 3.22, "tensor": [[3.29, 0, 0], [0, 3.12, 0.07], [0, 0.02, 3.26]]}, {"site": "O1", "mean": -1.4, "tensor": [[-1.84, 0, 0], [0, -1.27, 0.06], [0, 0.08, -1.1]]}, {"site": "O2", "mean": -1.73, "tensor": [[-1.38, 0, 0], [0, -1.57, 0.11], [0, 0.2, -2.25]]}, {"site": "O3", "mean": -1.8, "tensor": [[-1.6, 0, 0], [0, -2.13, -0.35], [0, -0.34, -1.67]]}, {"site": "O4", "mean": -1.24, "tensor": [[-1.04, 0, 0], [0, -1.06, -0.07], [0, 0.03, -1.61]]}, {"site": "O5", "mean": -1.79, "tensor": [[-2.04, 0.36, -0.15], [0.38, -1.8, 0.27], [-0.13, 0.35, -1.52]]}, {"site": "O6", "mean": -1.42, "tensor": [[-1.35, 0.02, 0], [-0.18, -1.64, -0.12], [0.06, -0.1, -1.27]]}, {"site": "O7", "mean": -1.38, "tensor": [[-1.36, 0.05, -0.24], [0.02, -1.24, 0], [-0.23, -0.07, -1.53]]}]}, "ground_state": {"method": "r²SCAN+rVV10", "program": "dft", "energy_above_hull_meV_per_atom": 0, "magnetic_order": "none"}, "notes_on_the_results": {"notes": ["Light that passes straight through the layers has indices of 1.588 and 1.596, which differ by 0.009."]}, "run_times": {"this_property": ["HSE06 single point (50 atoms, 8 k-points): 46 s on 16 vCPUs (Intel Xeon).", "HSE06 DFPT permittivity and Born charges with their ground state (50 atoms, 8 k-points, further k-points of its own for the field's response): 2.4 min on 16 vCPUs (Intel Xeon).", "Together these used 50 vCPU-minutes."]}}